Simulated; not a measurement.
{"formula": "K3DyV2O8", "space_group": "P-3m1", "property": "refractive index and optical absorption", "method": {"name": "r²SCAN by independent particles, moved to HSE06's gap, without excitons, local fields, phonons or spin–orbit coupling", "program": "our DFT code"}, "notes": ["The 4f electrons of Dy are held in the core, so every transition from or to them is missing, and the real crystal can absorb light below these onsets.", "The onsets share the error of HSE06's gap. In our tests on 35 oxides of early transition metals to which it gave over 4 eV, HSE06's gap was always wider than the measured one, mostly an edge of absorption, by 1.0 eV on average.", "Coordinates of k are in the reciprocal axes of the conventional cell.", "The remaining notes are on the crystal's structure and ground state.", "Dy is calculated as trivalent, with its 4f electrons held in the core, so their moment and levels are left out. Its PAW file is pslibrary's, regenerated with an added f projector that was set by agreement with VASP.", "The gap in r²SCAN is usually too narrow, but the 4f levels that are left out, above all Pr's and Tb's, can really lie inside a wide gap, and make the real one narrower still."], "values": {"refractive_index_at_long_wavelengths": 1.82, "electronic_permittivity": 3.32, "refractive_index_at_589_nm": 1.86, "refractive_index_at_589_nm_by_polarisation": {"across c": 1.84, "along c": 1.91}, "birefringence_at_long_wavelengths": 0.072, "birefringence_at_589_nm": 0.076, "abbe_number": 29, "onset_of_direct_absorption_at_1_per_μm_eV": 5.1, "onset_above_band_gap_eV": 0.12, "onset_of_direct_absorption_at_10_per_μm_eV": 5.39, "direct_absorption_at_589_nm_per_μm": 0, "efficiency_of_an_ideal_solar_cell_0.5_μm_thick_by_direct_absorption_percent": 0.0}, "structure": {"cell": {"a": 5.918, "c": 7.52}, "sites": [["K", "1a", 0, 0, 0], ["K", "2d", "1/3", "2/3", 0.3182], ["Dy", "1b", 0, 0, 0.5], ["V", "2d", "1/3", "2/3", 0.7609], ["O", "2d", "1/3", "2/3", 0.9796], ["O", "6i", 0.1751, 0.8249, 0.679]], "relaxed_in": "r²SCAN", "starting_structure": "a calculated one from the Open Quantum Materials Database"}, "ground_state": {"method": "r²SCAN", "program": "our DFT code", "energy_above_hull_meV_per_atom": 6, "magnetic_order_without_4f_moments": "none"}, "notes_on_the_results": {"notes": ["Every transition is moved up by 1.19 eV, which makes the least direct gap 5.10 eV, as in HSE06. The band gap in HSE06 is 4.98 eV, and without phonons nothing is absorbed between the two.", "The transition across r²SCAN's least direct gap, at a point near k = (0.06, 0, 0.11), is weak: its Kane energy 2|p|²/m is 0.35 eV, as a mean over polarisations (0.17 across c and 0.71 along c). That is summed over the 2 transitions within about 0.03 eV of the lowest. The first transition at that point whose mean Kane energy is 1 eV or more lies 0.32 eV higher.", "Up to 12 eV, the mean ε₂, smoothed, has 5 peaks, of which the lowest in energy and the most prominent are 4.1 at 5.7 eV, 4.9 at 7.1 eV, 4.6 at 8.4 eV and 4.5 at 9.4 eV.", "The remaining notes are on the crystal's structure and ground state.", "The crystal lies 6 meV per atom above another structure of this formula, one built by analogy with a form of K₃NdV₂O₈, in space group P2_1/m."], "on_the_method": {"known_error": "We have no test with 4f electrons held in the core, and in our tests on 54 other crystals with direct gaps over 1.2 eV, it missed the refractive index measured below the gap by 3% on average."}}, "run_times": {"this_property": ["Our DFT code, HSE06 single point with band energies (14 atoms, 36 k-points, bands at 4 k-points): 59 s on 16 vCPUs (AMD EPYC).", "Our DFT code, r²SCAN single point with independent-particle optics, 2 runs (14 atoms, 100 k-points): 12 s (1 k-point for the optics, 42 empty bands) and 7.5 min (62 empty bands) on 4 vCPUs (AMD EPYC).", "Together these used 47 vCPU-minutes."]}}